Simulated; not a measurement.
{"formula": "InGa2Sn", "space_group": "Pmmn", "property": "relaxed structure and formation energy", "method": {"name": "r²SCAN", "program": "dft", "known_error": "On alloys and other crystals with few anions or none in our tests, it missed measured formation enthalpies by 0.05 eV per atom and volumes by 1.5% on average. Its competing phases and elements may have used any of our builds. Put on one zero, their energies agreed within 0.13 meV per atom in nine of ten, but about one magnetic run in fifty ended in another state."}, "notes": ["The values with spin–orbit coupling rest on a further run, with no atom moved. All the others leave it out.", "The hull is built from a list of measured and predicted phases of these elements, in the same method. Most of those were relaxed by a learned potential and then loosely by DFT, which in a few left the potential's cell as it was.", "The states at the Fermi level are averaged over about 0.1 eV.", "A label such as Ga1 counts that element's sites, in the structure's order.", "The formation energy is relative to tetragonal In, α-Ga and grey Sn.", "Our list of phases has no other structure of this formula, so none was compared.", "r²SCAN puts grey tin, the reference for Sn, about 0.1 eV per atom too far below white tin, the metal (against the real difference in Mehl et al., arXiv:2010.07168). So a metal's formation energy can be about 0.1 eV too high for each Sn atom, as our fit to measured intermetallics also finds, with a wide scatter. That changes its energy above the hull only where elemental Sn is a competing phase."], "caution": "Some of these results are doubtful; see the notes after them.", "structure": {"origin_choice": 2, "cell": {"a": 3.707, "b": 5.571, "c": 8.883}, "sites": [["In", "2a", 0.25, 0.25, -0.059], ["Ga", "2a", 0.25, 0.25, 0.4093], ["Ga", "2b", 0.25, 0.75, 0.8068], ["Sn", "2b", 0.25, 0.75, 0.3417]], "relaxed_in": "r²SCAN", "before_relaxation": {"source": "a calculated one from the Alexandria database", "space_group": "Pmmn", "origin_choice": 2, "cell": {"a": 4.555, "b": 5.02, "c": 8.213}, "sites": [["In", "2a", 0.25, 0.25, 0.0069], ["Ga", "2a", 0.25, 0.25, 0.4923], ["Ga", "2b", 0.25, 0.75, 0.7236], ["Sn", "2b", 0.25, 0.75, 0.275]]}}, "values": {"formation_energy_eV_per_atom": 0.116, "energy_above_hull_meV_per_atom": 116, "cohesive_energy_eV_per_atom": 2.72, "band_gap_eV": 0.0, "states_at_fermi_level_per_eV_per_atom": 0.44, "unenhanced_sommerfeld_coefficient_mJ_per_K2_per_mol_of_atoms": 1.03, "density_g_per_cm3": 6.75, "volume_Å3_per_atom": 22.93, "magnetic_order": "none", "formation_energy_with_spin_orbit_eV_per_atom": 0.117, "band_gap_with_spin_orbit_eV": 0.0, "states_at_fermi_level_with_spin_orbit_per_eV_per_atom": 0.44, "dimensions_of_bonding": 3, "is_polar": false, "nearest_neighbours_Å": {"Ga–Ga": 2.67, "Ga–Sn": 2.85, "In–Ga": 2.91}, "neighbours": {"In": "4 Ga (2 at 2.91 and 2 at 3.03 Å), 2 Sn at 3.12 Å and 4 In at 3.51 Å", "Ga1": "2 Ga at 2.67 Å and 4 Sn (2 at 2.85 and 2 at 2.89 Å)", "Ga2": "2 Ga at 2.67 Å and 4 In (2 at 2.91 and 2 at 3.03 Å)", "Sn": "4 Ga (2 at 2.85 and 2 at 2.89 Å) and 2 In at 3.12 Å"}, "shortest_distances_of_other_pairs_Å": {"Sn–Sn": 3.71}, "lowest_mixture_of_other_formulas": [{"formula": "Ga", "share_of_atoms": 0.5}, {"formula": "In", "share_of_atoms": 0.25}, {"formula": "Sn", "share_of_atoms": 0.25}], "energy_above_that_mixture_meV_per_atom": 116}, "notes_on_the_results": {"notes": ["DFT reaches this structure both by itself and after a learned potential has taken the relaxation's first steps. No distortion of lower symmetry was looked for, except any that an order of spins or orbitals brings, so the crystal may be unstable against one.", "The crystal's relaxation moved far from the starting structure.", "No moments survive from a start with parallel spins."]}, "run_times": {"relaxation_and_ground_state": ["The learned potential PET-MAD, first guess at the structure, which DFT may not use (8 atoms): 13 s on 4 vCPUs (AMD EPYC).", "r²SCAN single point, 5 runs (8 atoms): from 12 s (48 k-points, spin-polarised) to 46 s (504 k-points) on 4 vCPUs (Intel Xeon), summing to 97 s.", "r²SCAN relaxation, 4 runs (8 atoms): from 11 s (210 k-points, 10 steps) to 18 s (504 k-points, 6 steps) on 16 vCPUs, summing to 57 s.", "r²SCAN relaxation, 2 runs (8 atoms): 22 s (90 k-points, 8 steps) and 30 s (72 k-points, 5 steps) on 4 vCPUs (Intel Xeon).", "r²SCAN single point with band energies (8 atoms, 240 k-points, bands at 230 k-points): 6 s on 16 vCPUs (AMD EPYC).", "r²SCAN single point with density of states (8 atoms, 96 k-points, 768-point k-mesh for the density of states): 25 s on 4 vCPUs (Intel Xeon).", "r²SCAN+SOC single point with density of states (8 atoms, 96 k-points, 768-point k-mesh for the density of states): 17 s on 16 vCPUs (AMD EPYC).", "Together these used 34 vCPU-minutes."]}}